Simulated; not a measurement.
{"formula": "HfCoPt2", "space_group": "I4/mmm", "property": "relaxed structure and formation energy", "method": {"name": "r²SCAN", "program": "dft", "known_error": "On magnetic metals in our tests, it missed measured formation enthalpies by 0.08 eV per atom and volumes by 2% on average. Its competing phases and elements may have used any of our builds. Put on one zero, their energies agreed within 0.13 meV per atom in nine of ten, but about one magnetic run in fifty ended in another state."}, "notes": ["A learned potential took the relaxation's first steps, and DFT finished it. No distortion of lower symmetry was looked for, except any that an order of spins or orbitals brings, so the crystal may be unstable against one.", "The values with spin–orbit coupling rest on a further run, with no atom moved and the spins started along c. All the others leave it out.", "The hull is built from a list of measured and predicted phases of these elements, in the same method. Most of those were relaxed by a learned potential and then loosely by DFT, which in a few left the potential's cell as it was.", "In our tests the cohesive energies of 22 transition metals missed by 0.4 eV per atom on average, and a compound carries its elements' errors in proportion.", "The states at the Fermi level are averaged over about 0.1 eV.", "The formation energy is relative to hcp Hf, ferromagnetic fcc Co (lower in r²SCAN than its usual form) and fcc Pt.", "r²SCAN puts the magnetic metals Cr, Fe and Co too low in energy beside many of their compounds, so one that has been made can seem unstable, most of all where that element is among its competing phases. In our tests, the formation energies of CoSb, Co₂P, Zr₂Co, HfCo₂, FeGe, FeSi and Cr₃Si lay about 0.1 to 0.2 eV per atom above measured ones, but those of Pt's alloys with Cr or Fe (CrPt₃, FePt, FePt₃ and Fe₃Pt) lay about as far below.", "r²SCAN can give a metal moments that are too large, or that the real one lacks, and can choose the wrong order."], "structure": {"cell": {"a": 3.939, "c": 7.909}, "sites": [["Hf", "2a", 0, 0, 0], ["Co", "2b", 0, 0, 0.5], ["Pt", "4d", 0, 0.5, 0.25]], "relaxed_in": "r²SCAN", "before_relaxation": {"source": "a calculated one from the Alexandria database", "space_group": "I4/mmm", "cell": {"a": 3.931, "c": 8.005}, "sites": [["Hf", "2a", 0, 0, 0], ["Co", "2b", 0, 0, 0.5], ["Pt", "4d", 0, 0.5, 0.25]]}}, "values": {"formation_energy_eV_per_atom": -0.839, "energy_above_hull_meV_per_atom": 43, "cohesive_energy_eV_per_atom": 6.45, "band_gap_eV": 0.0, "states_at_fermi_level_per_eV_per_atom": 0.41, "unenhanced_sommerfeld_coefficient_mJ_per_K2_per_mol_of_atoms": 0.96, "density_g_per_cm3": 16.99, "volume_Å3_per_atom": 15.34, "magnetic_order": "ferromagnetic", "kind_of_order_is_decided_in_this_method": true, "net_moment_μB_per_formula_unit": 1.8, "formation_energy_with_spin_orbit_eV_per_atom": -0.831, "band_gap_with_spin_orbit_eV": 0.0, "states_at_fermi_level_with_spin_orbit_per_eV_per_atom": 0.43, "dimensions_of_bonding": 3, "is_polar": false, "nearest_neighbours_Å": {"Hf–Co": 2.79, "Pt–Pt": 2.79}, "neighbours": {"Hf": "4 Co at 2.79 Å and 8 Pt at 2.79 Å [cuboctahedron]", "Co": "4 Hf at 2.79 Å and 8 Pt at 2.79 Å [cuboctahedron]", "Pt": "4 Pt at 2.79 Å, 4 Hf at 2.79 Å and 4 Co at 2.79 Å [cuboctahedron]"}, "shortest_distances_of_other_pairs_Å": {"Hf–Hf": 3.94, "Co–Co": 3.94}, "lowest_mixture_of_other_formulas": [{"formula": "Hf7Pt10", "space_group": "Cmce", "share_of_atoms": 0.386, "formation_energy_eV_per_atom": -1.201, "structure_is_by_analogy": true}, {"formula": "HfPt3", "space_group": "P6_3/mmc", "share_of_atoms": 0.364, "formation_energy_eV_per_atom": -1.15, "structure_is_from": "the Materials Project"}, {"formula": "Co", "share_of_atoms": 0.25}], "energy_above_that_mixture_meV_per_atom": 43}, "notes_on_the_results": {"notes": ["Another structure of this formula, one from Alexandria in space group P4/mmm, lies 21 meV per atom below the crystal. That structure has a formation energy of −0.860 eV per atom and 15.1 Å³ per atom, and is listed with 4 atoms in its primitive cell. On its own mesh of k-points, that structure's gap is zero in r²SCAN."]}, "run_times": {"relaxation_and_ground_state": ["The learned potential PET-OMat, first guess at the structure, which DFT may not use (4 atoms): 9 s on 4 vCPUs (Intel Xeon).", "r²SCAN single point, 8 runs: from 8 s (4 atoms, 600 k-points, light settings) to 84 s (8 atoms, 300 k-points, spin-polarised, light settings) on 4 vCPUs (Intel Xeon), summing to 2.9 min.", "r²SCAN single point, 3 runs (spin-polarised): from 13 s (8 atoms, 700 k-points) to 35 s (16 atoms, 216 k-points, light settings) on 16 vCPUs, summing to 75 s.", "r²SCAN relaxation (4 atoms, 600 k-points, spin-polarised, 5 steps): 20 s on 4 vCPUs (Intel Xeon).", "r²SCAN relaxation, 5 runs (spin-polarised): from 18 s (4 atoms, 3,456 k-points, 5 steps) to 44 s (8 atoms, 375 k-points, 7 steps) on 16 vCPUs, summing to 2.4 min.", "r²SCAN single point with band energies (4 atoms, 3,456 k-points, bands at 301 k-points, spin-polarised): 25 s on 16 vCPUs (Intel Xeon).", "r²SCAN single point with density of states (4 atoms, 15×15×15 k-mesh, spin-polarised): 11 s on 16 vCPUs (AMD EPYC).", "r²SCAN+SOC single point with density of states (4 atoms, 15×15×15 k-mesh): 28 s on 16 vCPUs (Intel Xeon).", "Together these used 89 vCPU-minutes."]}}